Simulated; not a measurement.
{"formula": "PbZn4SiTeO10", "space_group": "Pnma", "property": "effective masses", "method": {"name": "r²SCAN without spin–orbit coupling or phonons, as the bare bands' conductivity masses, averaged over each edge's carriers at 300 K", "program": "The DFT code and BoltzTraP2 26.3.1", "known_error": "We have no test on bands as narrow as its holes', whose masses depend strongly on the functional, and whose real carriers often hop as small polarons, while in our tests the electrons' masses of 12 semiconductors were 8% off HSE06's."}, "notes": ["A carrier's mass is the harmonic mean over directions.", "The distance to the next band is the least at one k-point, among the states within 0.1 eV of the edge.", "Spin–orbit coupling on its heavy atoms can change the masses markedly.", "Values are capped at 50 mₑ. A heavier mass is only rough, and the interpolation's noise can make it far too light.", "The remaining notes are on the crystal's structure and ground state.", "The gap in r²SCAN is typically 20 to 30% too narrow, by our tests."], "values": {"electron_mass_mₑ": 0.95, "electron_masses_by_direction_mₑ": {"along a": 0.61, "along c": 0.66, "along b": "over 50"}, "electron_density_of_states_mass_mₑ": 1.9, "effective_density_of_conduction_states_at_300_K_per_cm3": 6.4e+19, "conduction_bottom_at": "Γ", "distance_to_the_next_conduction_band_eV": 0.0, "hole_mass_mₑ": 4.2, "hole_masses_by_direction_mₑ": {"along c": 2.9, "along a": 2.9, "along b": 28}, "hole_density_of_states_mass_mₑ": 4.7, "effective_density_of_valence_states_at_300_K_per_cm3": 2.6e+20, "valence_top_at": "Γ", "distance_to_the_next_valence_band_eV": 0.0}, "structure": {"cell": {"a": 6.539, "b": 15.584, "c": 8.28}, "sites": [["Pb", "4c", 0.0566, 0.25, 0.0881], ["Zn", "8d", 0.0273, 0.5661, 0.6215], ["Zn", "8d", 0.2147, 0.6358, 0.271], ["Si", "4c", 0.0662, 0.25, 0.5108], ["Te", "4a", 0, 0, 0], ["O", "4c", 0.1948, 0.25, 0.3437], ["O", "4c", 0.22, 0.25, 0.668], ["O", "8d", 0.0247, 0.0858, 0.8296], ["O", "8d", 0.0255, 0.0896, 0.1581], ["O", "8d", 0.0834, 0.6664, 0.4813], ["O", "8d", 0.2075, 0.0148, 0.5058]], "relaxed_in": "r²SCAN", "starting_structure": "a calculated one from the Materials Project"}, "ground_state": {"method": "r²SCAN", "program": "dft", "energy_above_hull_meV_per_atom": 0, "magnetic_order": "none"}, "notes_on_the_results": {"notes": ["Electrons, whose edge lies at Γ: 0.61 mₑ along a, 0.66 along c and 73 along b, with a harmonic mean of 0.95. Their density-of-states mass, with all bands and valleys, is 1.87 mₑ. At the edge's own wavevector, the next band lies 0.02 eV higher. Among the states within 0.1 eV of the edge, that vertical distance falls to zero."]}, "run_times": {"this_property": ["r²SCAN single point with band energies, 5 runs (68 atoms, 12 k-points): from 21 s (bands at 22 k-points) to 3.7 min (bands at 320 k-points) on 16 vCPUs (AMD EPYC), summing to 10 min.", "BoltzTraP2, band interpolation and Boltzmann transport (68 atoms, 12 bands, 295 irreducible k-points): 3 s on 4 vCPUs (Intel Xeon).", "Together these used 2.7 vCPU-hours."]}}